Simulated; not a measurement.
{"formula": "CoCO3", "space_group": "R-3c", "property": "the elastic constants, and the bulk, shear and Young's moduli", "method": {"name": "small strains, starting from the crystal as relaxed in PBEsol", "program": "our DFT code", "run_in": "PBEsol", "as_run": ["Our DFT code strained the relaxed crystal, in PBEsol."], "by_quantity": ["bulk modulus: PBEsol, Hill's mean"], "in_general": "The cell is strained slightly along each independent direction, its atoms are relaxed, and the elastic constants are read from the stresses, in the ground state's own method and magnetic order. The moduli are Hill's means for a dense polycrystal at 0 K. They say how a perfect crystal gives at first, and nothing of when it yields or breaks. Our DFT code, VASP or ABINIT gives the forces and stresses, and our own scripts fit the constants to them. Outside our DFT code they also relax the atoms, and they correct VASP's stress for its cutoff.", "caveats": ["The ground state's runs didn't search the filling of the open d or f shell, so a state of lower energy, perhaps with a gap, may have been missed."]}, "notes": ["Our DFT code strained the relaxed crystal, in PBEsol."], "values": {"bulk_modulus_in_GPa": 128, "shear_modulus_in_GPa": 57, "Young's_modulus_in_GPa": 150}, "structure": {"cell": {"a": 4.614, "c": 14.618}, "sites": [["Co", "6b", 0, 0, 0], ["C", "6a", 0, 0, 0.25], ["O", "18e", 0.2797, 0, 0.25]], "relaxed_in": "PBEsol", "starting_structure": "a measured one from the Crystallography Open Database"}, "notes_on_the_results": {"notes": ["Elastic constants in GPa (atoms relaxed under strains of about 2%, x along a and y in the plane of a and b, averaged over magnetic domains): C₁₁ = 246, C₁₂ = 115, C₁₃ = 78.7, C₃₃ = 156, C₄₄ = 53.2, C₁₄ = 13.9.", "A polycrystal, by Hill's mean: bulk modulus 128 GPa, shear modulus 57.5 GPa, Young's modulus 150 GPa, Poisson's ratio 0.30."]}, "run_times": {"this_calculation": ["Our DFT code, PBEsol relaxation in a fixed cell for the elastic constants, 9 runs (20 atoms, 960 k-points, spin-polarised): from 76 s (5 steps) to 18 min (7 steps) on 16 vCPUs, summing to 71 min."]}}